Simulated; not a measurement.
{"material": "amorphous Zr₀.₈Sc₀.₂O₁.₉ on Ge", "family": "amorphous insulators on silicon, germanium and other cubic channels", "design": {"channel": "Ge", "host": "Zr", "guest": "Sc", "share": 0.2, "nitrogen": 0}, "what": "one cell of amorphous Zr₀.₈Sc₀.₂O₁.₉", "formula": "Sc6Zr24O57", "method": "Quenched from the melt with the learned potential PET-MAD, which also gave the vibrations, and relaxed with its cell in r²SCAN (our DFT code). The gap with vibrations is from one snapshot, so its difference from the gap at rest is noisy. A gap is at Γ. It passes over one filled level for every 20 anions, and up to as many empty ones that are spread over fewer than ten atoms. The optical permittivity is from r²SCAN in VASP.", "check_against_measurements": {"summary": "This method failed its check, against internal photoemission from one group on 12 channels and photoemission from seven groups on silicon. Between channels, a change in the insulator's conduction edge over the channel's valence edge was 0.68 eV off (root mean square), where 0.5 was allowed and predicting no change gives 0.70. A change of insulator was 0.69 eV off for electrons, against 0.64, and 0.87 for holes, against 0.92. Without silica, both were about twice as far off as predicting no change. Against internal photoemission, the conduction edges of insulators other than silica lay 0.5 eV too low on silicon, on average, and 0.5 eV too high on germanium. Barriers for holes were 0.7 eV too high on average, and Al₂O₃'s and HfO₂'s on silicon 0.9 to 2.3 eV too high. Nine of the alloy channels weren't compared, SiGe among them. The channel's gap, which the barrier for electrons subtracts, is unchecked, as are the density, the permittivity and the bonds.", "properties": {}}, "caveats": ["By our own rule, a cell is partly crystallised if its cations' strongest Bragg peak is over half a perfect crystal's. Glassy ones have 0.15 to 0.4 of it, and some lie between.", "The hybrid's gaps of these glasses can miss those of real films by about 2 eV either way. Silica's is 9.9 eV against a measured 8.9 (Afanas'ev and Stesmans, 2000)."], "quench_ps": 14.4, "partly_crystallised": true, "density_g_cm3": 4.896, "optical_permittivity_zz": 4.31, "gap_ev": {"r2scan": 4.527, "hse06": 5.648, "dielectric_dependent_pbe0": 6.242, "dielectric_dependent_pbe0_with_vibrations": 5.928}, "cations": {"Sc": {"anions_around": 5.667, "median_bond_angstrom": 2.105}, "Zr": {"anions_around": 6.5, "median_bond_angstrom": 2.134}}, "largest_force_left_ev_angstrom": 0.026, "structure_from_learned_potential": {"lattice_angstrom": [[10.465, 0.0, 0.0], [0.0, 10.465, 0.0], [0.0, 0.0, 10.465]], "sites_fractional": [["O", 0.3517, 0.9568, 0.8378], ["Sc", 0.3808, 0.3299, 0.9866], ["O", 0.2249, 0.8915, 0.0726], ["O", 0.6807, 0.7842, 0.6451], ["Zr", 0.3737, 0.2261, 0.2678], ["O", 0.7212, 0.2713, 0.873], ["O", 0.9825, 0.6432, 0.8775], ["O", 0.5384, 0.6257, 0.1223], ["Zr", 0.1351, 0.9568, 0.2383], ["O", 0.2062, 0.3099, 0.3233], ["Zr", 0.6135, 0.7801, 0.0359], ["Zr", 0.8415, 0.9736, 0.2106], ["O", 0.9825, 0.3572, 0.1475], ["O", 0.5069, 0.5371, 0.627], ["Zr", 0.8826, 0.2058, 0.7741], ["Zr", 0.8268, 0.6767, 0.741], ["O", 0.2731, 0.5692, 0.3577], ["Sc", 0.6641, 0.1582, 0.0111], ["O", 0.7493, 0.407, 0.3634], ["O", 0.4176, 0.0745, 0.3848], ["O", 0.7399, 0.8105, 0.1884], ["O", 0.9807, 0.33, 0.9027], ["Sc", 0.0119, 0.9444, 0.5358], ["O", 0.0241, 0.0939, 0.8898], ["O", 0.1816, 0.8832, 0.6129], ["Zr", 0.8544, 0.2687, 0.2736], ["Zr", 0.9054, 0.4901, 0.9874], ["O", 0.7578, 0.5299, 0.8649], ["O", 0.2803, 0.1396, 0.6284], ["O", 0.5215, 0.5587, 0.361], ["O", 0.9921, 0.8392, 0.1245], ["Zr", 0.346, 0.488, 0.5105], ["Zr", 0.0907, 0.219, 0.0396], ["O", 0.4318, 0.3162, 0.4423], ["Zr", 0.1536, 0.485, 0.2248], ["O", 0.4971, 0.9782, 0.6177], ["O", 0.7869, 0.5611, 0.1356], ["Zr", 0.1241, 0.7124, 0.7111], ["O", 0.7112, 0.3034, 0.1377], ["O", 0.8377, 0.3404, 0.6526], ["O", 0.2128, 0.3734, 0.0648], ["O", 0.0265, 0.5956, 0.1098], ["O", 0.2353, 0.6459, 0.8648], ["Zr", 0.8874, 0.4798, 0.4993], ["O", 0.2573, 0.1751, 0.9177], ["O", 0.1027, 0.8637, 0.8546], ["O", 0.9666, 0.3038, 0.4353], ["O", 0.5763, 0.9795, 0.9536], ["Zr", 0.6232, 0.4681, 0.2147], ["O", 0.7636, 0.1054, 0.3166], ["Zr", 0.6168, 0.6653, 0.5004], ["Zr", 0.6041, 0.918, 0.7645], ["O", 0.7633, 0.8013, 0.8931], ["O", 0.4753, 0.4399, 0.8621], ["O", 0.9977, 0.1091, 0.1902], ["O", 0.5763, 0.2511, 0.6708], ["O", 0.9838, 0.5966, 0.6273], ["O", 0.2489, 0.1087, 0.1626], ["Sc", 0.908, 0.9294, 0.8834], ["Zr", 0.137, 0.7302, 0.0094], ["O", 0.4726, 0.1719, 0.0727], ["O", 0.9401, 0.8336, 0.6834], ["Zr", 0.8978, 0.6858, 0.2462], ["Zr", 0.3809, 0.0014, 0.0219], ["Sc", 0.3381, 0.913, 0.4791], ["Zr", 0.1332, 0.2297, 0.5009], ["O", 0.2576, 0.8338, 0.3242], ["Zr", 0.1913, 0.0382, 0.7799], ["O", 0.8106, 0.0377, 0.0335], ["O", 0.959, 0.8801, 0.3555], ["O", 0.2867, 0.6417, 0.6288], ["Zr", 0.4586, 0.1619, 0.5623], ["O", 0.7372, 0.5463, 0.6175], ["Zr", 0.6472, 0.41, 0.7422], ["O", 0.0047, 0.5516, 0.3481], ["O", 0.465, 0.8587, 0.1381], ["O", 0.7851, 0.6543, 0.4054], ["O", 0.261, 0.6329, 0.1317], ["Sc", 0.408, 0.6126, 0.7899], ["Zr", 0.3996, 0.7003, 0.2575], ["O", 0.5222, 0.7491, 0.8554], ["O", 0.022, 0.117, 0.637], ["O", 0.4751, 0.7838, 0.4332], ["O", 0.1471, 0.048, 0.418], ["O", 0.2045, 0.3859, 0.5822], ["O", 0.4507, 0.3827, 0.1734], ["O", 0.7778, 0.0334, 0.7692]]}, "structure_after_r2scan": {"lattice_angstrom": [[10.431, -0.02, 0.169], [-0.02, 10.523, 0.137], [0.169, 0.137, 10.421]], "sites_fractional": [["O", 0.3545, 0.9582, 0.8376], ["Sc", 0.3826, 0.3284, 0.9849], ["O", 0.2216, 0.8962, 0.0716], ["O", 0.6812, 0.783, 0.6439], ["Zr", 0.3735, 0.2241, 0.2659], ["O", 0.716, 0.2643, 0.8722], ["O", 0.9827, 0.6409, 0.8727], ["O", 0.5385, 0.628, 0.1267], ["Zr", 0.1335, 0.9574, 0.2415], ["O", 0.2049, 0.3096, 0.3198], ["Zr", 0.6131, 0.7839, 0.0374], ["Zr", 0.8394, 0.9718, 0.2173], ["O", 0.9826, 0.3569, 0.1468], ["O", 0.5055, 0.5379, 0.6279], ["Zr", 0.8833, 0.205, 0.7739], ["Zr", 0.8256, 0.6745, 0.7401], ["O", 0.2722, 0.5639, 0.3582], ["Sc", 0.6656, 0.1562, 0.0201], ["O", 0.7481, 0.4061, 0.3649], ["O", 0.4252, 0.0751, 0.3813], ["O", 0.7378, 0.8099, 0.1909], ["O", 0.9781, 0.3279, 0.902], ["Sc", 0.0135, 0.9476, 0.539], ["O", 0.0256, 0.0939, 0.8895], ["O", 0.1845, 0.8844, 0.6149], ["Zr", 0.8528, 0.2684, 0.2767], ["Zr", 0.907, 0.488, 0.9866], ["O", 0.759, 0.5248, 0.8664], ["O", 0.2838, 0.1352, 0.6227], ["O", 0.5209, 0.558, 0.3663], ["O", 0.9911, 0.8354, 0.1305], ["Zr", 0.3469, 0.4871, 0.5131], ["Zr", 0.0903, 0.2193, 0.0362], ["O", 0.4283, 0.3149, 0.4381], ["Zr", 0.1554, 0.4847, 0.222], ["O", 0.5041, 0.9796, 0.6144], ["O", 0.7861, 0.5618, 0.1338], ["Zr", 0.1214, 0.7108, 0.7117], ["O", 0.7139, 0.3058, 0.1385], ["O", 0.8389, 0.3406, 0.6526], ["O", 0.2137, 0.3742, 0.0599], ["O", 0.0277, 0.5928, 0.1041], ["O", 0.2356, 0.6505, 0.8653], ["Zr", 0.8872, 0.4799, 0.4987], ["O", 0.2612, 0.1735, 0.9171], ["O", 0.1004, 0.8642, 0.8551], ["O", 0.966, 0.3033, 0.4342], ["O", 0.5767, 0.9815, 0.952], ["Zr", 0.6205, 0.4677, 0.2171], ["O", 0.7569, 0.1051, 0.3169], ["Zr", 0.6159, 0.6666, 0.5016], ["Zr", 0.6064, 0.9189, 0.7624], ["O", 0.7637, 0.7993, 0.8931], ["O", 0.4773, 0.445, 0.8637], ["O", 0.9954, 0.1081, 0.1871], ["O", 0.5702, 0.2571, 0.6698], ["O", 0.9824, 0.5984, 0.6233], ["O", 0.249, 0.1091, 0.1642], ["Sc", 0.9066, 0.9284, 0.8824], ["Zr", 0.138, 0.7343, 0.0104], ["O", 0.4736, 0.1717, 0.0747], ["O", 0.9411, 0.8327, 0.685], ["Zr", 0.8945, 0.6812, 0.2397], ["Zr", 0.3806, 0.0038, 0.0213], ["Sc", 0.34, 0.9164, 0.4777], ["Zr", 0.1339, 0.2311, 0.4991], ["O", 0.2571, 0.8361, 0.3278], ["Zr", 0.1949, 0.0367, 0.7799], ["O", 0.8091, 0.0313, 0.0359], ["O", 0.9588, 0.8901, 0.3605], ["O", 0.2843, 0.638, 0.6281], ["Zr", 0.465, 0.1619, 0.558], ["O", 0.7365, 0.5465, 0.6192], ["Zr", 0.6461, 0.4087, 0.7452], ["O", 0.0052, 0.5507, 0.3436], ["O", 0.4612, 0.8596, 0.139], ["O", 0.7864, 0.6527, 0.4054], ["O", 0.2607, 0.6391, 0.1334], ["Sc", 0.4089, 0.6165, 0.7901], ["Zr", 0.3973, 0.7005, 0.2618], ["O", 0.5222, 0.7508, 0.858], ["O", 0.0217, 0.1174, 0.6369], ["O", 0.4743, 0.7837, 0.4331], ["O", 0.15, 0.0503, 0.4177], ["O", 0.2031, 0.3815, 0.5845], ["O", 0.4513, 0.3835, 0.1704], ["O", 0.781, 0.0322, 0.7662]]}, "run_times": ["r²SCAN and HSE06 on the channel's crystal in our DFT code (8 atoms): 44 s on 16 vCPUs (Intel Xeon).", "melt, quench and vibrations of the glass with PET-MAD, 6 runs (87 atoms): 1,671 to 1,768 s each on 4 vCPUs (AMD EPYC).", "r²SCAN relaxation of the glass in our DFT code, 6 runs (87 atoms): 64 to 250 s each on 16 vCPUs (AMD EPYC, Intel Xeon).", "levels of the glass in our DFT code, once with HSE06 and twice with dielectric-dependent PBE0, 6 runs (87 atoms): 143 to 413 s each on 16 vCPUs (AMD EPYC).", "melt and quench of the insulator on the channel with PET-MAD, 10 runs (220 atoms): 572 to 1,287 s each on 16 vCPUs (AMD EPYC, Intel Xeon).", "r²SCAN relaxation of the stack in our DFT code, 10 runs (220 atoms): 162 to 373 s each on 16 vCPUs (AMD EPYC, Intel Xeon)."]}